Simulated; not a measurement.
{"formula": "Al10Si2O19", "space_group": "Pm", "property": "Raman spectrum", "method": {"name": "harmonic modes at Γ, from force constants, Born charges and Raman tensors by perturbation theory in r²SCAN, with Placzek's formula for a powder's areas at 532 nm and 300 K, off resonance", "program": "The DFT code, with our own scripts for the modes, their symmetries and their areas", "known_error": "In our tests on 40 insulators, half of 110 measured Raman lines were met within 1.4%, and nine in ten within 7%; the line of largest area was the one that is measured strongest in 8 of 10 crystals (whose spectra we took from memory), and no efficiency was set against a measured one."}, "notes": ["Strongest means of largest area. Widths aren't calculated, and a narrow line may stand taller.", "Only a few kinds of bond are examined in naming a mode's motion, so it may also stretch others.", "Stability away from Γ wasn't calculated.", "The remaining notes are on the crystal's structure and ground state.", "The gap in r²SCAN is typically 20 to 30% too narrow, by our tests."], "caution": "The crystal's structure or ground state is in some doubt; see the notes after the results.", "values": {"lines_allowed_by_symmetry": 90, "strongest_line_cm-1": 316, "strongest_line_percent_of_area": 13, "strongest_line_efficiency_1e-9_per_cm_per_sr": 8.0, "total_efficiency_1e-9_per_cm_per_sr": 60, "lines": [{"frequency_cm-1": 70, "symmetry": "A′", "area_percent_of_strongest": 32, "kinetic_energy_and_motion": "O 50%, Al 41%"}, {"frequency_cm-1": 94, "symmetry": "A″", "area_percent_of_strongest": "<1", "kinetic_energy_and_motion": "O 49%, Al 37%"}, {"frequency_cm-1": 95, "symmetry": "A′", "area_percent_of_strongest": 26, "kinetic_energy_and_motion": "O 57%, Al 33%"}, {"frequency_cm-1": 109, "symmetry": "A′", "area_percent_of_strongest": 5, "kinetic_energy_and_motion": "O 59%, Al 27%"}, {"frequency_cm-1": 119, "symmetry": "A″", "area_percent_of_strongest": "<1", "kinetic_energy_and_motion": "Al 47%, O 46%"}, {"frequency_cm-1": 129, "symmetry": "A′", "area_percent_of_strongest": 26, "kinetic_energy_and_motion": "O 54%, Al 31%, Si 15%"}, {"frequency_cm-1": 149, "symmetry": "A″", "area_percent_of_strongest": 4, "kinetic_energy_and_motion": "O 68%, Al 23%"}, {"frequency_cm-1": 158, "symmetry": "A′", "area_percent_of_strongest": 1, "kinetic_energy_and_motion": "O 58%, Al 39%"}, {"frequency_cm-1": 167, "symmetry": "A′", "area_percent_of_strongest": 8, "kinetic_energy_and_motion": "O 63%, Al 36%"}, {"frequency_cm-1": 170, "symmetry": "A″", "area_percent_of_strongest": 3, "kinetic_energy_and_motion": "O 43%, Al 31%, Si 26%"}, {"frequency_cm-1": 189, "symmetry": "A″", "area_percent_of_strongest": "<1", "kinetic_energy_and_motion": "Al 56%, O 39%"}, {"frequency_cm-1": 190, "symmetry": "A′", "area_percent_of_strongest": 35, "kinetic_energy_and_motion": "O 63%, Al 29%"}, {"frequency_cm-1": 199, "symmetry": "A′", "area_percent_of_strongest": 24, "kinetic_energy_and_motion": "O 71%, Al 27%"}, {"frequency_cm-1": 201, "symmetry": "A″", "area_percent_of_strongest": 1, "kinetic_energy_and_motion": "Al 55%, O 37%"}, {"frequency_cm-1": 206, "symmetry": "A″", "area_percent_of_strongest": "<1", "kinetic_energy_and_motion": "Al 57%, O 43%"}, {"frequency_cm-1": 209, "symmetry": "A′", "area_percent_of_strongest": 2, "kinetic_energy_and_motion": "O 65%, Al 29%"}, {"frequency_cm-1": 216, "symmetry": "A″", "area_percent_of_strongest": 1, "kinetic_energy_and_motion": "O 54%, Al 42%"}, {"frequency_cm-1": 232, "symmetry": "A′", "area_percent_of_strongest": 12, "kinetic_energy_and_motion": "O 78%, Al 20%"}, {"frequency_cm-1": 234, "symmetry": "A′", "area_percent_of_strongest": "<1", "kinetic_energy_and_motion": "O 60%, Al 37%"}, {"frequency_cm-1": 235, "symmetry": "A″", "area_percent_of_strongest": "<1", "kinetic_energy_and_motion": "Al 58%, O 41%"}, {"frequency_cm-1": 249, "symmetry": "A″", "area_percent_of_strongest": "<1", "kinetic_energy_and_motion": "O 51%, Al 42%"}, {"frequency_cm-1": 255, "symmetry": "A′", "area_percent_of_strongest": 1, "kinetic_energy_and_motion": "Al 51%, O 49%"}, {"frequency_cm-1": 266, "symmetry": "A″", "area_percent_of_strongest": 1, "kinetic_energy_and_motion": "Al 53%, O 42%"}, {"frequency_cm-1": 270, "symmetry": "A′", "area_percent_of_strongest": 19, "kinetic_energy_and_motion": "O 57%, Al 29%"}, {"frequency_cm-1": 276, "symmetry": "A″", "area_percent_of_strongest": "<1", "kinetic_energy_and_motion": "O 47%, Al 39%"}, {"frequency_cm-1": 277, "symmetry": "A′", "area_percent_of_strongest": 31, "kinetic_energy_and_motion": "O 57%, Al 36%"}, {"frequency_cm-1": 293, "symmetry": "A′", "area_percent_of_strongest": 26, "kinetic_energy_and_motion": "O 61%, Al 34%"}, {"frequency_cm-1": 308, "symmetry": "A″", "area_percent_of_strongest": "<1", "kinetic_energy_and_motion": "O 61%, Al 39%"}, {"frequency_cm-1": 316, "symmetry": "A′", "area_percent_of_strongest": 100, "kinetic_energy_and_motion": "O 60%, Al 35%"}, {"frequency_cm-1": 333, "symmetry": "A′", "area_percent_of_strongest": 1, "kinetic_energy_and_motion": "O 66%, Al 26%"}, {"frequency_cm-1": 334, "symmetry": "A″", "area_percent_of_strongest": 2, "kinetic_energy_and_motion": "O 84%"}, {"frequency_cm-1": 342, "symmetry": "A′", "area_percent_of_strongest": 1, "kinetic_energy_and_motion": "O 60%, Al 39%"}, {"frequency_cm-1": 348, "symmetry": "A′", "area_percent_of_strongest": 5, "kinetic_energy_and_motion": "O 67%, Al 31%"}, {"frequency_cm-1": 374, "symmetry": "A′", "area_percent_of_strongest": 2, "kinetic_energy_and_motion": "O 67%, Al 29%"}, {"frequency_cm-1": 375, "symmetry": "A′", "area_percent_of_strongest": 3, "kinetic_energy_and_motion": "O 73%, Al 23%"}, {"frequency_cm-1": 379, "symmetry": "A″", "area_percent_of_strongest": 4, "kinetic_energy_and_motion": "O 96%"}, {"frequency_cm-1": 385, "symmetry": "A″", "area_percent_of_strongest": 8, "kinetic_energy_and_motion": "O 96%"}, {"frequency_cm-1": 387, "symmetry": "A′", "area_percent_of_strongest": 36, "kinetic_energy_and_motion": "O 61%, Al 33%"}, {"frequency_cm-1": 409, "symmetry": "A′", "area_percent_of_strongest": 31, "kinetic_energy_and_motion": "O 58%, Al 37%"}, {"frequency_cm-1": 418, "symmetry": "A″", "area_percent_of_strongest": 2, "kinetic_energy_and_motion": "O 85%"}, {"frequency_cm-1": 419, "symmetry": "A′", "area_percent_of_strongest": 10, "kinetic_energy_and_motion": "O 68%, Al 29%"}, {"frequency_cm-1": 422, "symmetry": "A″", "area_percent_of_strongest": 2, "kinetic_energy_and_motion": "O 86%"}, {"frequency_cm-1": 424, "symmetry": "A′", "area_percent_of_strongest": 2, "kinetic_energy_and_motion": "O 67%, Al 33%"}, {"frequency_cm-1": 432, "symmetry": "A′", "area_percent_of_strongest": 10, "kinetic_energy_and_motion": "O 61%, Al 34%"}, {"frequency_cm-1": 451, "symmetry": "A′", "area_percent_of_strongest": 1, "kinetic_energy_and_motion": "O 63%, Al 32%"}, {"frequency_cm-1": 456, "symmetry": "A′", "area_percent_of_strongest": 3, "kinetic_energy_and_motion": "O 74%, Al 25%"}, {"frequency_cm-1": 487, "symmetry": "A′", "area_percent_of_strongest": "<1", "kinetic_energy_and_motion": "Al 56%, O 42%"}, {"frequency_cm-1": 494, "symmetry": "A″", "area_percent_of_strongest": "<1", "kinetic_energy_and_motion": "O 57%, Al 43%"}, {"frequency_cm-1": 497, "symmetry": "A′", "area_percent_of_strongest": 1, "kinetic_energy_and_motion": "Al 50%, O 46%"}, {"frequency_cm-1": 505, "symmetry": "A′", "area_percent_of_strongest": 4, "kinetic_energy_and_motion": "Al 56%, O 42%"}, {"frequency_cm-1": 513, "symmetry": "A″", "area_percent_of_strongest": 1, "kinetic_energy_and_motion": "O 58%, Al 42%"}, {"frequency_cm-1": 524, "symmetry": "A′", "area_percent_of_strongest": "<1", "kinetic_energy_and_motion": "Al 54%, O 45%"}, {"frequency_cm-1": 532, "symmetry": "A′", "area_percent_of_strongest": "<1", "kinetic_energy_and_motion": "Al 56%, O 39%"}, {"frequency_cm-1": 541, "symmetry": "A″", "area_percent_of_strongest": 2, "kinetic_energy_and_motion": "O 66%, Al 33%"}, {"frequency_cm-1": 545, "symmetry": "A′", "area_percent_of_strongest": 1, "kinetic_energy_and_motion": "Al 53%, O 45%"}, {"frequency_cm-1": 551, "symmetry": "A′", "area_percent_of_strongest": 5, "kinetic_energy_and_motion": "O 55%, Al 41%"}, {"frequency_cm-1": 563, "symmetry": "A″", "area_percent_of_strongest": 1, "kinetic_energy_and_motion": "O 58%, Al 41%"}, {"frequency_cm-1": 564, "symmetry": "A′", "area_percent_of_strongest": 1, "kinetic_energy_and_motion": "O 56%, Al 41%"}, {"frequency_cm-1": 584, "symmetry": "A′", "area_percent_of_strongest": "<1", "kinetic_energy_and_motion": "Al 56%, O 42%"}, {"frequency_cm-1": 594, "symmetry": "A′", "area_percent_of_strongest": "<1", "kinetic_energy_and_motion": "O 62%, Al 31%"}, {"frequency_cm-1": 610, "symmetry": "A′", "area_percent_of_strongest": 5, "kinetic_energy_and_motion": "Al 61%, O 39%"}, {"frequency_cm-1": 638, "symmetry": "A′", "area_percent_of_strongest": 4, "kinetic_energy_and_motion": "O 50%, Al 27%, Si 23%"}, {"frequency_cm-1": 648, "symmetry": "A′", "area_percent_of_strongest": 7, "kinetic_energy_and_motion": "O 67%, Al 31%"}, {"frequency_cm-1": 712, "symmetry": "A′", "area_percent_of_strongest": 22, "kinetic_energy_and_motion": "O 73%, Al 26%"}, {"frequency_cm-1": 724, "symmetry": "A′", "area_percent_of_strongest": 9, "kinetic_energy_and_motion": "O 69%, Al 25%"}, {"frequency_cm-1": 735, "symmetry": "A′", "area_percent_of_strongest": 16, "kinetic_energy_and_motion": "O 67%, Al 19%"}, {"frequency_cm-1": 747, "symmetry": "A′", "area_percent_of_strongest": 14, "kinetic_energy_and_motion": "O 73%, Al 20%"}, {"frequency_cm-1": 748, "symmetry": "A″", "area_percent_of_strongest": 5, "kinetic_energy_and_motion": "O 68%, Al 32%"}, {"frequency_cm-1": 753, "symmetry": "A′", "area_percent_of_strongest": 8, "kinetic_energy_and_motion": "O 64%, Al 27%"}, {"frequency_cm-1": 765, "symmetry": "A′", "area_percent_of_strongest": 7, "kinetic_energy_and_motion": "O 73%, Al 24%"}, {"frequency_cm-1": 775, "symmetry": "A′", "area_percent_of_strongest": 3, "kinetic_energy_and_motion": "O 64%, Al 29%"}, {"frequency_cm-1": 785, "symmetry": "A′", "area_percent_of_strongest": 4, "kinetic_energy_and_motion": "O 66%, Al 30%"}, {"frequency_cm-1": 802, "symmetry": "A″", "area_percent_of_strongest": 4, "kinetic_energy_and_motion": "O 68%, Al 32%"}, {"frequency_cm-1": 820, "symmetry": "A′", "area_percent_of_strongest": "<1", "kinetic_energy_and_motion": "O 74%, Al 17%"}, {"frequency_cm-1": 822, "symmetry": "A′", "area_percent_of_strongest": 1, "kinetic_energy_and_motion": "O 75%, Al 20%"}, {"frequency_cm-1": 827, "symmetry": "A″", "area_percent_of_strongest": 5, "kinetic_energy_and_motion": "O 68%, Al 32%"}, {"frequency_cm-1": 832, "symmetry": "A″", "area_percent_of_strongest": 3, "kinetic_energy_and_motion": "O 68%, Al 32%"}, {"frequency_cm-1": 838, "symmetry": "A″", "area_percent_of_strongest": 3, "kinetic_energy_and_motion": "O 72%, Si 28%; stretches Si–O"}, {"frequency_cm-1": 841, "symmetry": "A′", "area_percent_of_strongest": 1, "kinetic_energy_and_motion": "O 63%, Al 28%"}, {"frequency_cm-1": 843, "symmetry": "A″", "area_percent_of_strongest": 3, "kinetic_energy_and_motion": "O 67%, Al 33%"}, {"frequency_cm-1": 851, "symmetry": "A″", "area_percent_of_strongest": 3, "kinetic_energy_and_motion": "O 68%, Si 32%; stretches Si–O"}, {"frequency_cm-1": 878, "symmetry": "A′", "area_percent_of_strongest": 2, "kinetic_energy_and_motion": "O 70%, Al 28%"}, {"frequency_cm-1": 888, "symmetry": "A′", "area_percent_of_strongest": 5, "kinetic_energy_and_motion": "O 75%, Al 24%"}, {"frequency_cm-1": 896, "symmetry": "A″", "area_percent_of_strongest": 6, "kinetic_energy_and_motion": "O 67%, Al 33%"}, {"frequency_cm-1": 917, "symmetry": "A′", "area_percent_of_strongest": 23, "kinetic_energy_and_motion": "O 72%, Al 27%"}, {"frequency_cm-1": 949, "symmetry": "A′", "area_percent_of_strongest": 5, "kinetic_energy_and_motion": "O 70%, Si 17%"}, {"frequency_cm-1": 998, "symmetry": "A′", "area_percent_of_strongest": 49, "kinetic_energy_and_motion": "O 68%, Al 16%, Si 15%; stretches Si–O"}, {"frequency_cm-1": 1018, "symmetry": "A′", "area_percent_of_strongest": 10, "kinetic_energy_and_motion": "O 67%, Si 19%; stretches Si–O"}, {"frequency_cm-1": 1034, "symmetry": "A′", "area_percent_of_strongest": 5, "kinetic_energy_and_motion": "O 70%, Si 24%; stretches Si–O"}, {"frequency_cm-1": 1239, "symmetry": "A′", "area_percent_of_strongest": 9, "kinetic_energy_and_motion": "O 73%, Si 23%; stretches Si–O"}], "optical_modes_by_where_symmetry_allows_them": {"Raman and infrared": "60A′ + 30A″"}, "mean_electronic_permittivity": 2.64}, "structure": {"cell": {"a": 7.446, "b": 2.896, "c": 16.071, "beta": 90.77}, "sites": [["Al", "1a", 0, 0, 0], ["Al", "1a", 0.0021, 0, 0.4744], ["Al", "1a", 0.0975, 0, 0.2963], ["Al", "1a", 0.1961, 0, 0.7312], ["Al", "1a", 0.5888, 0, 0.0204], ["Al", "1a", 0.6997, 0, 0.3159], ["Al", "1b", 0.3169, 0.5, 0.8974], ["Al", "1b", 0.3697, 0.5, 0.4115], ["Al", "1b", 0.8456, 0.5, 0.1585], ["Al", "1b", 0.8623, 0.5, 0.6374], ["Si", "1a", 0.4932, 0, 0.5828], ["Si", "1a", 0.693, 0, 0.8464], ["O", "1a", 0.1811, 0, 0.9324], ["O", "1a", 0.2323, 0, 0.4566], ["O", "1a", 0.347, 0, 0.6514], ["O", "1a", 0.4783, 0, 0.858], ["O", "1a", 0.5186, 0, 0.3842], ["O", "1a", 0.6947, 0, 0.6243], ["O", "1a", 0.7127, 0, 0.1102], ["O", "1a", 0.78, 0, 0.9413], ["O", "1a", 0.9135, 0, 0.3719], ["O", "1a", 0.986, 0, 0.6801], ["O", "1a", 0.9796, 0, 0.2033], ["O", "1b", 0.213, 0.5, 0.7909], ["O", "1b", 0.2241, 0.5, 0.3146], ["O", "1b", 0.469, 0.5, 0.9965], ["O", "1b", 0.4888, 0.5, 0.5296], ["O", "1b", 0.6991, 0.5, 0.2562], ["O", "1b", 0.7496, 0.5, 0.8023], ["O", "1b", 0.9376, 0.5, 0.5295], ["O", "1b", 0.9916, 0.5, 0.0575]], "relaxed_in": "r²SCAN", "starting_structure": "a calculated one from the Materials Project"}, "ground_state": {"method": "r²SCAN", "program": "dft", "energy_above_hull_meV_per_atom": 75, "magnetic_order": "none"}, "notes_on_the_results": {"notes": ["In the vibration at 316 cm⁻¹, with the largest move of an atom taken as 0.1 Å, the first-order changes of length include −0.01 to +0.10 Å for Al–O (1.70 to 1.99 Å long, and changing most at 1.92).", "For the three strongest lines, the sites with at least 15% of the kinetic energy are: Al5 (19%) in the A′ line at 316 cm⁻¹; O8 (16%) in the A′ line at 998 cm⁻¹; none in the A′ line at 387 cm⁻¹. An element's sites are numbered in the structure's order.", "Polar modes are given at their transverse frequencies, with only the Raman area that is scattered within about 15 cm⁻¹ of those. Their longitudinal and oblique waves scatter at other frequencies, up to 1260 cm⁻¹, and are left out of the lines, the total and the shares.", "The remaining notes are on the crystal's structure and ground state.", "Learned potentials relaxed some other structures of this formula and put them higher, and DFT didn't calculate them, so one may still be lower."]}, "run_times": {"this_property": ["r²SCAN DFPT Γ-point phonons, permittivity and Born charges with their ground state (31 atoms, 30 k-points, further k-points of its own for the field's response): 85 s on 16 vCPUs (AMD EPYC).", "r²SCAN DFPT Raman tensors and χ⁽²⁾ with their ground state (31 atoms, 18 k-points, 48-point k-mesh for the density and further k-points of its own for the field's response): 98 s on 16 vCPUs (AMD EPYC).", "Together these used 49 vCPU-minutes."]}}